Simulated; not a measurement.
{"formula": "HfCu6Al", "space_group": "Pmm2", "property": "Bader charges", "method": {"name": "r²SCAN, with Bader's analysis of the density", "program": "our DFT code", "known_error": "In our tests on over 100 crystals, our DFT code's and VASP's mean charges of an element differed by 0.01 e in the median, and by about 0.3 e at most, in perchlorates, where our DFT code's match a calculation with all the electrons."}, "notes": ["Sites are numbered by element in the order of the structure's list, and are given only where an element's atoms differ by 0.05 e or more.", "A Bader charge is not an oxidation state: in a salt it's usually smaller, and in an alloy it also counts how the atoms share the space.", "Our own script averages the atoms' charges, and gives any maximum of the density on a bond between two like atoms of a non-metal or metalloid to those atoms.", "Electrons between the atoms, as in an electride, count as an atom's unless the density has a maximum there.", "The values leave out spin–orbit coupling."], "structure": {"cell": {"a": 4.314, "b": 5.238, "c": 4.602}, "sites": [["Hf", "1a", 0, 0, 0], ["Cu", "1b", 0, 0.5, 0.013], ["Cu", "1c", 0.5, 0, 0.6531], ["Cu", "2g", 0, 0.2661, 0.505], ["Cu", "2h", 0.5, 0.2609, 0.1998], ["Al", "1d", 0.5, 0.5, 0.7115]], "relaxed_in": "r²SCAN", "starting_structure": "a calculated one from the Open Quantum Materials Database"}, "values": {"mean_charges_e": {"Hf": 1.56, "Cu": -0.53, "Al": 1.61}, "charges_of_unlike_sites_e": {"Cu1": -0.66, "Cu2": -0.51, "Cu3": -0.48, "Cu4": -0.51}, "mean_basin_volumes_Å3": {"Hf": 13.1, "Cu": 13.9, "Al": 7.6}}, "ground_state": {"method": "r²SCAN", "program": "our DFT code", "energy_above_hull_meV_per_atom": 84, "magnetic_order": "none"}, "run_times": {"this_property": ["Our DFT code, r²SCAN single point with Bader charges (8 atoms, 864 k-points): 72 s on 4 vCPUs (Intel Xeon)."]}}